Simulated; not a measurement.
{"formula": "KLaGeS4", "space_group": "P2_1", "property": "second-order optical susceptibility", "method": {"name": "r²SCAN perturbation theory to third order, for the electrons at low frequency with the ions held, on the structure from r²SCAN+rVV10", "program": "The DFT code, with our own scripts for the figures over directions", "known_error": "In our tests on 17 crystals with gaps over 1.5 eV in r²SCAN, a main entry was typically 15% from the one measured with infrared light and at worst 3 times it, in NaNO₂, and small entries were far rougher."}, "notes": ["The response has local fields but no excitons, and keeps r²SCAN's own gap, which is about 2.8 eV on its k-mesh, though a mesh can miss the band edges.", "d is half of χ⁽²⁾, in Voigt's notation with x along a, y along b and z normal to both. Symmetry, and Kleinman's at low frequency, gives the entries that aren't listed, and all change sign in the inverted crystal.", "A powder's d is Kurtz and Perry's root mean square over orientations, which ignores phase matching. The largest d is a size, without its sign.", "Miller's ratio is the powder's d over the cube of the mean linear susceptibility.", "The remaining notes are on the crystal's structure and ground state.", "The gap in r²SCAN+rVV10 is typically 20 to 30% too narrow, by our tests."], "structure": {"cell": {"a": 6.664, "b": 6.704, "c": 8.609, "beta": 107.6}, "sites": [["K", "2a", 0.2311, 0, 0.4347], ["La", "2a", 0.2674, 0.0132, 0.9451], ["Ge", "2a", 0.2837, 0.4869, 0.1884], ["S", "2a", 0.0865, 0.4844, 0.3496], ["S", "2a", 0.0912, 0.4485, 0.9292], ["S", "2a", 0.481, 0.7438, 0.7661], ["S", "2a", 0.4853, 0.7549, 0.2217]], "relaxed_in": "r²SCAN+rVV10", "starting_structure": "a calculated one from the Materials Project"}, "values": {"powder_d_pm_per_V": 2.7, "largest_d_with_pump_and_harmonic_polarised_alike_pm_per_V": 5.9, "light_polarised_for_that_d": "along b", "d_pm_per_V": {"d22": 5.9, "d16": -2.4, "d23": -1.54, "d14": -0.04}, "refractive_indices_for_light_polarised": {"at θ = 3° from z and φ = 0° from x": 1.96, "along b": 2.192, "at θ = 87° from z and φ = 180° from x": 2.232}, "miller_ratio_pm_per_V": 0.061}, "ground_state": {"method": "r²SCAN+rVV10", "program": "dft", "energy_above_hull_meV_per_atom": 0, "magnetic_order": "none"}, "run_times": {"this_property": ["r²SCAN DFPT Raman tensors and χ⁽²⁾ with their ground state (14 atoms, 48 k-points, further k-points of its own for the field's response): 3.7 min on 16 vCPUs (AMD EPYC)."]}}